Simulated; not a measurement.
{"formula": "Na2Zn2Si2O7", "space_group": "Ama2", "property": "Seebeck coefficient against doping and temperature", "of": {"carriers": "holes"}, "method": {"name": "Boltzmann equation at a constant relaxation time, on r²SCAN's bands with spin–orbit coupling", "program": "The DFT code and BoltzTraP2 26.3.1", "known_error": "In our only tests with gaps over 1 eV in r²SCAN, on three oxides and TiCoSb, whose gaps reach 2.2 eV, it fell short of all 14 measured coefficients, typically by a third. Our checks add no k-points between the lines that a note describes, so a value can occasionally be off by several times what they show, above all where many bands cross near an edge, as in a supercell."}, "notes": ["Each mass is that of one parabolic band with as many holes and the same conductivity or Seebeck coefficient.", "The values without an axis are for grains of all orientations side by side.", "While one sign of carrier conducts, the coefficient depends on how the relaxation time changes with energy, and not on its length. The second set of values has scattering in proportion to the density of states, which in doped crystals missed measurements by more, nearly always falling short, and sometimes had the wrong sign.", "Doping only moves the Fermi level in the static crystal's bands, which is crude at 10²¹ per cm³. Phonon drag and polarons are left out, and whether the crystal can be so doped or so heated isn't calculated.", "The remaining notes are on the crystal's structure and ground state.", "The gap in r²SCAN is typically 20 to 30% too narrow, by our tests."], "caution": "Some of these results are doubtful; see the notes after them.", "values": {"net_doping_per_cm3": [1e+18, 1e+19, 1e+20, 1e+21], "seebeck_coefficient_microvolt_per_K": {"300 K": [746, 548, 351, 162], "600 K": [804, 606, 408, 209], "900 K": [833, 635, 436, 237]}, "seebeck_coefficient_with_scattering_by_density_of_states_microvolt_per_K": {"300 K": [705, 507, 313, 147], "600 K": [786, 588, 390, 195], "900 K": [815, 616, 418, 218]}, "seebeck_coefficient_by_axis_microvolt_per_K": {"a": {"300 K": [690, 492, 295, 115], "600 K": [777, 579, 381, 190], "900 K": [825, 627, 429, 234]}, "b": {"300 K": [747, 549, 352, 164], "600 K": [812, 614, 415, 218], "900 K": [845, 647, 448, 250]}, "c": {"300 K": [753, 555, 357, 165], "600 K": [804, 606, 407, 207], "900 K": [830, 631, 433, 233]}}, "conductivity_over_relaxation_time_1e18_per_ohm_m_s": {"300 K": [0.0057, 0.057, 0.56, 5.2], "600 K": [0.0045, 0.045, 0.45, 4.2], "900 K": [0.0036, 0.036, 0.35, 3.4]}, "conductivity_over_relaxation_time_by_axis_1e18_per_ohm_m_s": {"a": {"300 K": [0.0014, 0.014, 0.13, 0.94], "600 K": [0.00079, 0.0079, 0.078, 0.68], "900 K": [0.00058, 0.0058, 0.057, 0.53]}, "b": {"300 K": [0.0038, 0.038, 0.38, 3.5], "600 K": [0.0032, 0.031, 0.31, 3.0], "900 K": [0.0026, 0.026, 0.26, 2.5]}, "c": {"300 K": [0.012, 0.12, 1.2, 11], "600 K": [0.0095, 0.095, 0.95, 9.0], "900 K": [0.0075, 0.075, 0.74, 7.1]}}, "fermi_level_below_the_valence_band_top_eV": {"300 K": [-0.16, -0.1, -0.04, 0.03], "600 K": [-0.38, -0.26, -0.14, -0.01], "900 K": [-0.61, -0.44, -0.26, -0.07]}, "conductivity_mass_in_electron_masses": {"300 K": [5.0, 5.0, 5.0, 5.4], "600 K": [6.3, 6.3, 6.3, 6.7], "900 K": [7.9, 7.9, 8.0, 8.4]}, "seebeck_mass_in_electron_masses": {"300 K": [7.1, 7.1, 7.1, 6.8], "600 K": [5.6, 5.5, 5.5, 5.2], "900 K": [4.6, 4.6, 4.6, 4.4]}, "highest_power_factor_over_relaxation_time_1e10_W_per_m_K2_s": {"300 K": 14, "600 K": 18, "900 K": 19}, "doping_at_that_power_factor_per_cm3": {"300 K": 9e+20, "600 K": 1e+21, "900 K": 1e+21}, "seebeck_coefficient_at_that_power_factor_microvolt_per_K": {"300 K": 171, "600 K": 209, "900 K": 237}, "gap_of_these_bands_eV": 4.06}, "structure": {"cell": {"a": 13.634, "b": 9.2, "c": 5.089}, "sites": [["Na", "4a", 0, 0, 0], ["Na", "4b", 0.25, 0.0361, 0.0139], ["Zn", "8c", 0.0801, 0.2141, 0.5474], ["Si", "8c", 0.1403, 0.3787, 0.0407], ["O", "4b", 0.25, 0.312, 0.1173], ["O", "8c", 0.0625, 0.2636, 0.1735], ["O", "8c", 0.1271, 0.3875, 0.7266], ["O", "8c", 0.1285, 0.036, 0.6785]], "relaxed_in": "r²SCAN", "starting_structure": "a calculated one from the Materials Project"}, "ground_state": {"method": "r²SCAN", "program": "dft", "energy_above_hull_meV_per_atom": 0, "magnetic_order": "none"}, "notes_on_the_results": {"notes": ["The bands have a gap of 4.06 eV, against a gap of 4.06 eV without spin–orbit coupling.", "The sums count the calculated bands' states within 1.2 eV of the band edges, with BoltzTraP2's limit on the Fermi function's argument (fd._FD_XMAX) set to 60. For the second set, our script finds the mean squared velocity at each energy in bins of 0.005 meV, on up to eight randomly shifted k-meshes.", "BoltzTraP2 interpolated the bands from 549 k-points that symmetry leaves distinct, and misses further points near the edges by about 1 meV. The crystal's lattice planes lie up to 13.6 Å apart, so each k-point near a band edge was put on a line of 16 across the zone, at right angles to those planes. As a check, the sums were repeated with lines of half as many, and with a Fourier series that is smoother from one line to the next, each time with other random shifts. That changes the given tables of Seebeck coefficients and conductivities by 5% or less, with a coefficient's size taken as at least 86 μV/K and at most 500.", "The highest power factor is sought among the dopings of 10¹⁷ to 10²¹ per cm³ that give the coefficient the carriers' own sign, and leave the Fermi level within 0.5 eV of the gap. At 600 and 900 K it is still rising at one of those limits."]}, "run_times": {"this_property": ["r²SCAN+SOC single point with band energies, 3 runs (26 atoms, 30 k-points): from 59 s (bands at 32 k-points) to 3.2 min (bands at 104 k-points) on 16 vCPUs, summing to 5.5 min.", "r²SCAN+SOC single point with band energies, 2 runs (26 atoms, 30 k-points): 3.4 min (bands at 208 k-points) and 3.5 min (bands at 209 k-points) on 16 vCPUs (Intel Xeon).", "BoltzTraP2, band interpolation and Boltzmann transport, 3 runs (26 atoms, 36 bands): from 35 s (299 irreducible k-points) to 53 s (549 irreducible k-points) on 4 vCPUs (AMD EPYC), summing to 2.3 min.", "Together these used 3.5 vCPU-hours."]}}